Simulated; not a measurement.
{"formula": "Ba2ZnSbO6", "space_group": "R-3m", "property": "electric field gradients and quadrupole couplings", "method": {"name": "r²SCAN", "program": "dft", "known_error": "In our tests on 74 crystals, none a known magnet or with a U, 83 quadrupole couplings lay typically 10% from the measured ones, but small ones can be far off, and in four salts with nearly degenerate d orbitals Fe's Mössbauer splittings were mostly 1.6 to 3 times too large."}, "notes": ["The gradients are for atoms at rest. Vzz is the tensor's principal value of largest size. A coupling is the size of eQVzz/h, for the isotope's tabulated quadrupole moment Q (Stone, IAEA, INDC(NDS)-0833, 2021). A site's number counts its element's sites in the structure's order.", "Spin–orbit coupling is left out, which can move the gradients at and beside Sb. In our tests it moved some heavy elements' by next to nothing, and Bi's in Bi₂Se₃ by over half.", "The gradients are those of the magnetic state, whose order, uneven filling of the orbitals or slight distortion can give a site a gradient or an asymmetry that the structure's symmetry forbids. Where it makes a site's atoms differ, the largest is given. An NQR line leaves out the hyperfine field of that order, which would split it.", "The remaining notes are on the crystal's structure and ground state.", "By the formula's charges, its anions' p bands have holes, which r²SCAN tends to spread too far. A real crystal would probably trap those, on single anions or between two, and so have a wider gap.", "r²SCAN can choose the wrong magnetic order, or give one to a crystal that really has none."], "caution": "The crystal's structure or ground state is in some doubt; see the notes after the results.", "values": {"sites": {"Ba1": {"Vzz_1e21_V_per_m2": 5.8, "asymmetry": 0.0, "isotope": "137Ba", "quadrupole_coupling_size_MHz": 33.1, "highest_NQR_line_MHz": 16.5}, "Ba2": {"Vzz_1e21_V_per_m2": 6.74, "asymmetry": 0.01, "isotope": "137Ba", "quadrupole_coupling_size_MHz": 38.5, "highest_NQR_line_MHz": 19.2}, "Zn1": {"Vzz_1e21_V_per_m2": -0.129, "asymmetry": 0.01, "isotope": "67Zn", "quadrupole_coupling_size_MHz": 0.38, "highest_NQR_line_MHz": 0.114}, "Zn2": {"Vzz_1e21_V_per_m2": -1.46, "asymmetry": 0.01, "isotope": "67Zn", "quadrupole_coupling_size_MHz": 4.3, "highest_NQR_line_MHz": 1.29}, "Sb": {"Vzz_1e21_V_per_m2": 1.0, "asymmetry": 0.03, "Vzz_axis": "along c", "isotope": "121Sb", "quadrupole_coupling_size_MHz": 13.2, "highest_NQR_line_MHz": 3.95}, "O1": {"Vzz_1e21_V_per_m2": -9.37, "asymmetry": 0.6, "isotope": "17O", "quadrupole_coupling_size_MHz": 5.8, "highest_NQR_line_MHz": 1.64}, "O2": {"Vzz_1e21_V_per_m2": 9.59, "asymmetry": 0.04, "isotope": "17O", "quadrupole_coupling_size_MHz": 5.94, "highest_NQR_line_MHz": 1.78}}}, "structure": {"cell": {"a": 5.829, "c": 29.411}, "sites": [["Ba", "6c", 0, 0, 0.1258], ["Ba", "6c", 0, 0, 0.291], ["Zn", "3a", 0, 0, 0], ["Zn", "3b", 0, 0, 0.5], ["Sb", "6c", 0, 0, 0.4091], ["O", "18h", 0.1509, 0.8491, 0.4558], ["O", "18h", 0.1645, 0.8355, 0.6249]], "relaxed_in": "r²SCAN", "starting_structure": "a calculated one from the Alexandria database"}, "ground_state": {"method": "r²SCAN", "program": "dft", "energy_above_hull_meV_per_atom": 80, "magnetic_order": "antiferromagnetic"}, "notes_on_the_results": {"notes": ["By Löwdin's projections, Sb's p orbital along the axis of Vzz holds 0.62 electrons, and the two across it 0.61 each on average. These counts move charge from anions to cations, so they compare only between sites with like neighbours, and to about 0.03 electron. In our tests an imbalance of under 0.2 electron followed the gradient poorly.", "The remaining notes are on the crystal's structure and ground state.", "The ground state's band edges weren't searched for again with spin–orbit coupling, so its gap with that may be too wide."]}, "run_times": {"this_property": ["r²SCAN single point with electric field gradients (40 atoms, 100 k-points, spin-polarised): 89 s on 16 vCPUs (AMD EPYC).", "r²SCAN single point (40 atoms, 100 k-points, spin-polarised): 96 s on 16 vCPUs (AMD EPYC).", "Together these used 49 vCPU-minutes."]}}